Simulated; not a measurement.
{"formula": "Cu2GeSe3", "space_group": "P31m", "property": "electric field gradients and quadrupole couplings", "method": {"name": "r²SCAN", "program": "dft", "known_error": "In our tests on 74 crystals, 83 quadrupole couplings of various elements lay typically 10% from the measured ones, and within 25% four times in five, though small ones can be far off."}, "notes": ["The gradients are for atoms at rest. Vzz is the tensor's principal value of largest size. A coupling is the size of eQVzz/h, for the isotope's tabulated quadrupole moment Q (Stone, IAEA, INDC(NDS)-0833, 2021). A site's number counts its element's sites in the structure's order."], "caution": "Some of these results are doubtful; see the notes after them.", "structure": {"cell": {"a": 6.832, "c": 6.477}, "sites": [["Cu", "1a", 0, 0, 0], ["Cu", "3c", 0.3296, 0, 0.4639], ["Ge", "2b", "1/3", "2/3", 0.9972], ["Se", "1a", 0, 0, 0.3653], ["Se", "2b", "1/3", "2/3", 0.3662], ["Se", "3c", 0.3263, 0, 0.8404]], "relaxed_in": "r²SCAN", "starting_structure": "a calculated one from the Open Quantum Materials Database"}, "values": {"sites": {"Cu1": {"Vzz_1e21_V_per_m2": -5.29, "asymmetry": 0.0, "Vzz_axis": "along c (towards a neighbouring Se)", "isotope": "63Cu", "quadrupole_coupling_size_MHz": 28.1, "highest_NQR_line_MHz": 14.1}, "Cu2": {"Vzz_1e21_V_per_m2": -4.19, "asymmetry": 0.92, "Vzz_axis": "at right angles to c", "isotope": "63Cu", "quadrupole_coupling_size_MHz": 22.3, "highest_NQR_line_MHz": 12.6}, "Ge": {"Vzz_1e21_V_per_m2": -5.21, "asymmetry": 0.0, "isotope": "73Ge", "quadrupole_coupling_size_MHz": 24.7, "highest_NQR_line_MHz": 4.12}, "Se1": {"Vzz_1e21_V_per_m2": -1.19, "asymmetry": 0.0}, "Se2": {"Vzz_1e21_V_per_m2": 32.5, "asymmetry": 0.0}, "Se3": {"Vzz_1e21_V_per_m2": -26.1, "asymmetry": 0.48}}}, "ground_state": {"method": "r²SCAN", "program": "dft", "energy_above_hull_meV_per_atom": 94, "magnetic_order": "none"}, "notes_on_the_results": {"notes": ["By Löwdin's projections, Cu1's d orbitals hold 9.77 electrons, and dxy + dx²−y² − (dxz + dyz)/2 − dz² is −0.01, with z along the axis of Vzz; Cu2's d orbitals hold 9.75 electrons, and dxy + dx²−y² − (dxz + dyz)/2 − dz² is −0.01, with z along the axis of Vzz. These counts move charge from anions to cations, so they compare only between sites with like neighbours, and to about 0.03 electron. A positive imbalance makes Vzz more positive, but uneven p orbitals, which aren't counted, often outweigh it.", "At Ge, Se1, Se2 and Se3, a coarser mesh of k-points may change the gradient by up to a quarter, or by 0.04 × 10²¹ V/m² where it is small.", "Where the asymmetry is near 1, Vzz's sign and axis say little.", "The remaining notes are on the crystal's structure and ground state.", "Another structure of this formula, a measured one (COD 2108771) in space group Cc, lies 82 meV per atom below the crystal."]}, "run_times": {"this_property": ["r²SCAN single point with electric field gradients, 2 runs (12 atoms): 26 s (8×8×8 k-mesh) and 52 s (10×10×10 k-mesh) on 16 vCPUs (Intel Xeon).", "r²SCAN single point (12 atoms, 8×8×8 k-mesh): 40 s on 16 vCPUs (Intel Xeon).", "Together these used 31 vCPU-minutes."]}}